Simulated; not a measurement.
{"material": "amorphous B₄₈N₄₄H₈ at 2.924 g/cm³", "nominal_atomic_percent": {"B": 48.0, "H": 8.0, "N": 44.0}, "how_its_cells_were_made": "Learned potentials (NEPs) cooled 6 melts of about 105 atoms (starting temperature 4000 K) at 8.8 to 560 K/ps, at the stated density. Of several coolings of each, the amorphous one of lowest energy was annealed by the learned potential PET-MAD. The amorphous ones were 5 from NEP89. VASP, in r²SCAN+rVV10 without spin, then relaxed each glass's atoms at 0 K. Springs hindered gas molecules from forming while it was hot. The density is an input. So fast a quench leaves far more dangling bonds than a real film has, and the composition may really crystallise or unmix.", "remarks": ["Some of these results are doubtful; see the notes after them."], "cell": "Number 1 of 5. One cell's values scatter about the glass's.", "atoms_in_the_cell": {"B": 50, "H": 8, "N": 46}, "structure": {"method": "A learned potential's quench, last relaxed in r²SCAN+rVV10 by our DFT code.", "cubic_cell_side_angstrom": 8.783, "positions_angstrom": {"B": [[2.97, 3.57, 3.75], [8.19, 7.05, 0.15], [5.96, 0.85, 6.1], [0.89, 6.32, 7.09], [5.43, 2.67, 4.28], [7.01, 3.51, 0.32], [3.5, 7.23, 7.44], [7.51, 6.87, 3.12], [8.38, 4.67, 2.46], [1.06, 3.57, 1.49], [8.22, 5.24, 5.05], [7.51, 1.18, 8.1], [2.61, 3.89, 8.24], [5.8, 7.92, 8.07], [3.81, 7.86, 5.99], [6.67, 7.27, 5.58], [0.77, 3.25, 4.02], [4.04, 1.22, 4.52], [4.03, 3.66, 6.1], [6.67, 3.28, 6.62], [0.15, 0.41, 3.43], [4.38, 3.34, 1.34], [6.08, 5.04, 4.96], [4.95, 4.71, 8.04], [7.1, 5.64, 7.38], [3.49, 5.75, 1.3], [3.82, 7.33, 0.98], [5.14, 7.18, 2.84], [2.87, 8.02, 3.47], [8.29, 0.1, 5.82], [1.41, 7.18, 4.7], [0.4, 3.12, 7.78], [0.98, 0.07, 1.09], [1.19, 0.61, 7.48], [1.67, 1.04, 5.07], [4.75, 6.04, 6.82], [2.26, 5.66, 2.53], [1.43, 3.02, 6.44], [3.47, 0.7, 6.86], [4.53, 0.75, 2.18], [3.62, 5.84, 4.65], [6.56, 0.41, 3.7], [4.97, 4.46, 2.58], [6.39, 5.91, 1.08], [2.26, 1.55, 2.69], [0.32, 7.28, 2.5], [5.15, 2.04, 8.08], [2.96, 1.29, 0.31], [7.89, 1.83, 1.94], [6.79, 8.52, 1.37]], "H": [[1.49, 5.28, 5.47], [5.0, 6.94, 4.01], [1.91, 6.83, 8.68], [5.91, 1.94, 1.24], [7.29, 2.12, 4.97], [6.82, 3.89, 3.34], [5.36, 0.51, 1.3], [0.89, 5.51, 0.99]], "N": [[7.13, 6.3, 4.57], [4.64, 5.24, 5.52], [1.71, 0.64, 0.03], [5.89, 4.03, 3.74], [8.63, 4.33, 3.93], [2.97, 4.97, 3.72], [4.49, 0.48, 5.76], [0.59, 8.64, 4.8], [3.04, 7.23, 4.87], [1.12, 2.45, 5.12], [8.44, 6.19, 7.83], [8.07, 3.29, 1.6], [6.86, 8.7, 5.28], [3.83, 1.45, 8.04], [1.08, 0.71, 2.33], [0.4, 7.55, 1.06], [1.62, 7.03, 3.18], [3.97, 8.09, 2.37], [1.03, 5.0, 1.86], [6.16, 6.86, 6.89], [6.73, 7.41, 0.42], [7.77, 1.22, 3.31], [1.36, 3.4, 0.06], [3.45, 1.74, 1.66], [5.18, 3.38, 7.15], [5.63, 2.7, 0.65], [2.69, 3.73, 6.78], [2.74, 0.75, 3.96], [0.77, 6.01, 5.59], [5.04, 5.83, 1.99], [2.1, 6.7, 7.69], [7.67, 2.81, 7.87], [6.13, 0.79, 7.61], [3.94, 2.83, 4.73], [4.39, 7.71, 8.55], [7.53, 0.91, 0.88], [5.26, 1.27, 3.51], [1.77, 2.97, 2.88], [7.45, 5.74, 2.13], [3.75, 4.41, 0.3], [7.13, 4.65, 6.11], [2.11, 0.85, 6.46], [8.55, 0.47, 7.16], [6.41, 4.94, 8.67], [6.48, 7.97, 2.76], [6.41, 2.27, 5.49]]}}, "density": {"method": "It's an input.", "g_per_cm3": 2.92}, "pressure": {"method": "The static pressure at that density, in r²SCAN+rVV10 by our DFT code.", "known_error": "It was within 1.5 GPa of VASP's in 19 films. It depends on the quench, and isn't a prediction of a deposited film's stress.", "gpa": 1.5}, "thermal_conductivity": {"method": "Calculated by the harmonic theory of Allen and Feldman, in r²SCAN+rVV10 without spin, by our plane-wave PAW DFT code. That relaxed the cell's atoms again at its volume, to 0.003 eV/Å, and found its force constants by perturbation theory, at 500 eV and the k-point (¼, ¼, ¼). They were interpolated to 4×4×4 wavevectors, with the long-ranged forces of the Born charges. A mode's diffusivity sums its couplings to the others by the heat flux, and we gave that sum's delta function a Gaussian's standard deviation of 2.5 meV, which is four spacings of the lower half of the modes. The modes have Bose–Einstein statistics, and the structure is frozen at every temperature. Anharmonicity, the long free paths of sound waves, any electrons' heat and a film's interfaces are left out.", "known_error": "It failed its check, and can read far too low. For 17 films of silicon nitride, silicon and carbon at room temperature, it gave a median 0.7 of the measured value, and 0.4 to 1.0 for eight in ten. It told them apart no better than one constant does. Hydrogenated silicon came out at a third of the measured value, and a bulk diamond-like carbon at under a tenth. Three carbon films read 0.8 to 1.5 at room temperature, and 0.4 to 0.9 at 100 K.", "cautions": ["Some of these results are doubtful; see the notes after them."], "at_300_k_w_per_m_k": 2.1, "along_x_y_and_z_at_300_k_w_per_m_k": [2.12, 1.79, 2.38], "by_temperature_w_per_m_k": {"100 K": 0.471, "150 K": 0.907, "200 K": 1.35, "250 K": 1.76, "300 K": 2.1, "400 K": 2.61, "500 K": 2.95, "600 K": 3.17}, "notes_on_the_results": {"cautions": ["In this cell, halving or doubling the Gaussian changes the value at 300 K by 10%.", "In this cell, halving or doubling the Gaussian changes the value at 100 K by 34%."]}}, "dielectric_response": {"method": "Perturbation theory in r²SCAN+rVV10 by our DFT code, on a shifted 2×2×2 mesh, with the ions' part from the harmonic modes at Γ. One soft mode can dominate that part in a cell.", "known_error": "These weren't checked against measurements, and defect levels in a quenched cell's gap can inflate them. In 16 cells the electronic constant was a median 7% above that of a method in VASP, and the static one 11%.", "electronic_dielectric_constant": 5.34, "static_dielectric_constant": 9.54, "mean_born_charges_e": {"B": 1.91, "H": 0.22, "N": -2.12}}, "notes_on_the_results": {"remarks": ["1 of the 6 melts ended with crystallites or stacked layers, and is left out."]}, "run_times": ["r²SCAN+rVV10 relaxation, perturbation theory with a field and Allen–Feldman sums in our DFT code (104 atoms): 308 s on 16 vCPUs (AMD EPYC)."]}